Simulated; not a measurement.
{"formula": "RbLiSO3·2H2O", "space_group": "Cm", "property": "effective masses", "method": {"name": "r²SCAN without spin–orbit coupling or phonons, as the bare bands' conductivity masses, averaged over each edge's carriers at 300 K", "program": "The DFT code and BoltzTraP2 26.3.1", "known_error": "We have no test on bands as narrow as its holes', whose masses depend strongly on the functional, and whose real carriers often hop as small polarons, while in our tests the electrons' masses of 12 semiconductors were 8% off HSE06's."}, "notes": ["A carrier's mass is the harmonic mean over directions.", "The distance to the next band is the least at one k-point, among the states within 0.1 eV of the edge.", "Values are capped at 50 mₑ. A heavier mass is only rough, and the interpolation's noise can make it far too light.", "Coordinates of k are in the reciprocal axes of the conventional cell.", "The remaining notes are on the crystal's structure and ground state.", "The gap in r²SCAN is typically 20 to 30% too narrow, by our tests."], "caution": "Some of these results are doubtful; see the notes after them.", "structure": {"cell": {"a": 11.385, "b": 5.557, "c": 4.727, "beta": 107.81}, "sites": [["Rb", "2a", 0, 0, 0], ["Li", "2a", 0.3149, 0, 0.3651], ["H", "2a", 0.5341, 0, 0.8084], ["H", "2a", 0.5382, 0, 0.4738], ["H", "4b", 0.221, 0.1365, 0.7524], ["S", "2a", 0.7417, 0, 0.2684], ["O", "2a", 0.2019, 0, 0.6139], ["O", "2a", 0.4831, 0, 0.5985], ["O", "2a", 0.6003, 0, 0.182], ["O", "4b", 0.2743, 0.2809, 0.1101]], "relaxed_in": "r²SCAN", "starting_structure": "a calculated one from the Alexandria database"}, "values": {"electron_mass_mₑ": 1.8, "electron_masses_by_direction_mₑ": {"at 3° from c": 0.99, "along b": 2.2, "at 3° from the normal to the bc plane": 4.3}, "electron_density_of_states_mass_mₑ": 2.9, "effective_density_of_conduction_states_at_300_K_per_cm3": 1.2e+20, "conduction_bottom_at": "near k = (0.3, 0, 0)", "distance_to_the_next_conduction_band_eV": 0.72, "hole_mass_mₑ": 5.1, "hole_masses_by_direction_mₑ": {"along c": 1.8, "normal to the bc plane": "over 50", "along b": "over 50"}, "hole_density_of_states_mass_mₑ": 8.8, "effective_density_of_valence_states_at_300_K_per_cm3": 6.5e+20, "valence_top_at": "zone-boundary point k = (1, 0, −0.5)", "distance_to_the_next_valence_band_eV": 0.93}, "ground_state": {"method": "r²SCAN", "program": "dft", "energy_above_hull_meV_per_atom": 47, "magnetic_order": "none"}, "notes_on_the_results": {"notes": ["Holes, whose edge lies at the zone-boundary point k = (1, 0, −0.5): 1.80 mₑ along c, 61 normal to the bc plane and 66 along b, with a harmonic mean of 5.10. Their density-of-states mass, with all bands and valleys, is 8.78 mₑ. At the edge's own wavevector, the next band lies 1.04 eV lower. Among the states within 0.1 eV of the edge, that vertical distance falls to about 0.93 eV.", "HSE06 puts the conduction bottom at Γ, so the electrons' masses may differ from these."]}, "run_times": {"this_property": ["r²SCAN single point with band energies, 2 runs (12 atoms, 60 k-points): 8 s (bands at 1 k-point) and 13 s (bands at 114 k-points) on 4 vCPUs (Intel Xeon).", "r²SCAN single point with band energies, 4 runs (12 atoms, 60 k-points): from 10 s (bands at 288 k-points) to 22 s (bands at 320 k-points) on 16 vCPUs (Intel Xeon), summing to 56 s.", "BoltzTraP2, band interpolation and Boltzmann transport (12 atoms, 2 bands, 628 irreducible k-points): 9 s on 4 vCPUs (AMD EPYC).", "Together these used 17 vCPU-minutes."]}}